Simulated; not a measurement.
{"formula": "TiGe2F8", "space_group": "C2/m", "property": "Bader charges", "method": {"name": "r²SCAN+U+rVV10 (U = 1.4 eV on Ti), with Bader's analysis of the density", "program": "our DFT code", "known_error": "In our tests on over 100 crystals, our DFT code's and VASP's mean charges of an element differed by 0.01 e in the median, and by about 0.3 e at most, in perchlorates, where our DFT code's match a calculation with all the electrons."}, "notes": ["A Bader charge is not an oxidation state: in a salt it's usually smaller, and in an alloy it also counts how the atoms share the space.", "Our own script averages the atoms' charges, and gives any maximum of the density on a bond between two like atoms of a non-metal or metalloid to those atoms.", "The remaining notes are on the crystal's structure and ground state.", "In our tests on five chlorides and bromides, the gap in r²SCAN with a U was up to 1.5 eV too narrow. We have tested no fluoride, whose gap may be several eV too narrow."], "structure": {"cell": {"a": 9.153, "b": 7.035, "c": 5.028, "beta": 105.05}, "sites": [["Ti", "2a", 0, 0, 0], ["Ge", "4i", 0.3533, 0, 0.7223], ["F", "4i", 0.1253, 0, 0.755], ["F", "4i", 0.3906, 0, 0.1005], ["F", "8j", 0.1218, 0.188, 0.2123]], "relaxed_in": "r²SCAN+U+rVV10 (U = 1.4 eV on Ti)", "starting_structure": "a calculated one from the Alexandria database"}, "values": {"mean_charges_e": {"Ti": 2.59, "Ge": 1.59, "F": -0.72}, "mean_basin_volumes_Å3": {"Ti": 6.5, "Ge": 16.6, "F": 14.5}}, "ground_state": {"method": "r²SCAN+U+rVV10", "program": "our DFT code", "energy_above_hull_meV_per_atom": 31, "magnetic_order": "none"}, "run_times": {"this_property": ["Our DFT code, r²SCAN+U+rVV10 single point with Bader charges (11 atoms, 256 k-points): 10 s on 16 vCPUs (AMD EPYC)."]}}